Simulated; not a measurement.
{"reaction": "AlMe2(OtBu) → AlMe2 + OtBu", "what": "Loss of OtBu from (tert-butoxo)dimethylaluminium as a radical, in the gas", "ligands": {"Me": "methyl", "OtBu": "tert-butoxo"}, "about": "Each species is calculated as one uncharged molecule in vacuum, in its lowest form found, whatever its form in a real solid, liquid or vapour. Molecules are chosen to fill series, and some have never been made.", "series": ["Loss of OtBu from MMe2(OtBu) as a radical, in the gas", "Loss of X from AlMe2X as a radical, in the gas", "Loss of OtBu from Al(OtBu)Z2 as a radical, in the gas"], "method": {"program": "The DFT code, in Gaussian basis sets, with all electrons and scalar relativity (X2C).", "structures": "Shapes, conformers and spins were searched with the learned potential OrbMol-v2. The lowest few of each spin were then relaxed in PBE0-D3(BJ), which also gave the harmonic vibrations. That used x2c-TZVPPall on C and H, and the energies' basis on other atoms.", "energies": "Single points on those structures, each with a search for lower electronic states, in x2c-TZVPPall (quadruple zeta from K on) with added diffuse functions, and with no counterpoise correction. Open shells are unrestricted, and so is a singlet where that lowers it. Each species has the spin that is lowest in ωB97M-V, which is the main method. ωB97M(2) is a double hybrid.", "CCSD(T)": "On restricted Hartree–Fock orbitals, in x2c-TZVPPall, plus MP2's change on going to x2c-QZVPPall with added diffuse functions. Hf to Hg instead have cc-pwCVTZ-PP and cc-pwCVQZ-PP, with core potentials. The valence is correlated, with any shells just under it, and the rest is frozen. It isn't extrapolated to a complete basis.", "thermal_terms": "An ideal gas at 1 bar, of rigid rotors with PBE0-D3(BJ)'s unscaled harmonic vibrations. The entropy of modes under about 100 cm⁻¹ is damped by Grimme's formula. Only one conformer counts, so entropies and free energies of floppy molecules are rough. All the methods share these terms, and the spin–orbit shift.", "charges_and_bond_orders": "Intrinsic charges and spin populations come from the DFT code's own form of intrinsic atomic orbitals, and bond orders are Wiberg–Mayer indices in similar orbitals.", "spin_orbit_coupling": "Only degenerate radicals' first-order lowering is counted, from their PBE0 orbitals, or for a free atom from the DFT code's built-in PBE atom."}, "check_against_measurements": "This reaction counts as unchecked, as the check had too few cases like it. On 36 measured main-group bond enthalpies (nearly all to H, halogens or alkyls, and none of them to Ga or In), ωB97M-V is off by a mean of 10 kJ/mol (3.1%), and passes the marks that were set beforehand.", "check_of_the_search": "Of 139 random reactions that were searched again, with 2.5 times the effort and other random starts, 0 of 263 species and 2 of 32 saddles came out over 4 kJ/mol lower. The largest fall in a barrier was 41 kJ/mol (13%). The reaction enthalpies moved by a mean of 0.1 kJ/mol (0.04%). That leaves out 1 whose repeat hadn't ended.", "products_less_reactants": {"enthalpy_at_298_K_kJ_per_mol": {"ωB97M-V": 499.8, "PBE0-D3(BJ)": 466.2, "r²SCAN-D4": 466.0, "ωB97M(2)": 498.2, "CCSD(T)": 501.2}, "agreement": "The 5 values agree on its sign. They span 35 kJ/mol, or 7% of ωB97M-V's.", "its_parts_kJ_per_mol": {"ωB97M-V electronic energy": 512.1, "spin–orbit shift": -0.8, "PBE0-D3(BJ) zero-point energy": -13.4, "heating to 298 K": 1.8}, "PBE0-D3(BJ)_entropy_at_298_K_J_per_mol_K": 173, "ωB97M-V_Gibbs_energy_at_1_bar_kJ_per_mol": {"298 K": 448, "500 K": 411, "700 K": 373}, "D3(BJ)_dispersion's_part_of_PBE0's_value_kJ_per_mol": 11.0}, "the_broken_bond_in_PBE0-D3(BJ)": {"ligand": "OtBu", "distances_Å": {"Al–O": 1.693}, "bond_order": 0.83, "relaxed_force_constant_N_per_m": 386, "ligand's_intrinsic_charge_e": -0.47, "ligand's_Bader_charge_e": -0.85, "electronic_energy_to_part_the_unrelaxed_fragments_kJ_per_mol": 485, "their_relaxation_afterwards_kJ_per_mol": {"the rest": -2, "the ligand": -5}}, "ceilings_on_the_rate": {"method": "A rough ceiling, as no path was searched: the equilibrium constant, times the rate at which the two products would rejoin if every collision of hard spheres 5 Å across did so, and at most kT/h. A barrier to rejoining, a change of spin or the need to line up makes the real rate lower, perhaps by powers of ten. It's the forward rate alone, in the high-pressure limit, so a small molecule at a reactor's pressure can be far slower, and a surface far faster. The rates aren't checked against measurements, and an error of 10 kJ/mol changes one 8-fold at 300 °C. The methods share their entropies, whose error can be tenfold too, and isn't in the spread.", "200 °C": {"log10_of_the_rate_per_s": {"ωB97M-V": -36.1, "PBE0-D3(BJ)": -32.4, "r²SCAN-D4": -32.3, "ωB97M(2)": -35.9, "CCSD(T)": -36.2}, "spread_across_methods_in_powers_of_ten": 3.9, "in_ωB97M-V": {"set_by": "the products' parting", "ΔH_kJ_per_mol": 499, "log10_of_the_prefactor_of_exp(−ΔH/RT)_per_s": 19.0}}, "300 °C": {"log10_of_the_rate_per_s": {"ωB97M-V": -26.4, "PBE0-D3(BJ)": -23.3, "r²SCAN-D4": -23.3, "ωB97M(2)": -26.3, "CCSD(T)": -26.5}, "spread_across_methods_in_powers_of_ten": 3.2, "in_ωB97M-V": {"set_by": "the products' parting", "ΔH_kJ_per_mol": 498, "log10_of_the_prefactor_of_exp(−ΔH/RT)_per_s": 19.0}}, "400 °C": {"log10_of_the_rate_per_s": {"ωB97M-V": -19.6, "PBE0-D3(BJ)": -17.0, "r²SCAN-D4": -17.0, "ωB97M(2)": -19.5, "CCSD(T)": -19.7}, "spread_across_methods_in_powers_of_ten": 2.7, "in_ωB97M-V": {"set_by": "the products' parting", "ΔH_kJ_per_mol": 497, "log10_of_the_prefactor_of_exp(−ΔH/RT)_per_s": 18.9}}}, "species": [{"species": "AlMe2(OtBu)", "name": "(tert-butoxo)dimethylaluminium", "formula": "C6H15AlO", "spin": "singlet", "starts_relaxed": {"by the learned potential": 32, "by DFT, until clearly higher": 3}, "in_PBE0-D3(BJ)": {"bonds_to_the_centre": [{"ligand": "Me", "count": 2, "distances_Å": {"Al–C": 1.953}, "bond_order": 0.8, "relaxed_force_constant_N_per_m": 229, "ligand's_intrinsic_charge_e": -0.4}, {"ligand": "OtBu", "count": 1, "distances_Å": {"Al–O": 1.693}, "bond_order": 0.83, "relaxed_force_constant_N_per_m": 386, "ligand's_intrinsic_charge_e": -0.47}], "angles_degrees": {"C–Al–C": [123], "C–Al–O": [115, 121]}, "centre's_charge_e": {"intrinsic": 1.25, "Bader": 2.36}, "dipole_moment_D": 0.81, "highest_filled_level_eV": -7.36, "orbital_gap_eV": 6.94, "zero_point_energy_kJ_per_mol": 517.0, "entropy_at_298_K_J_per_mol_K": 461, "strongest_harmonic_infrared_bands_[cm⁻¹,km/mol]": [[718, 121], [745, 98], [1086, 210], [1245, 202], [3133, 113]], "atoms_Å": "Al 0.000 0.000 0.000; C -0.110 0.569 1.865; H 0.523 -0.065 2.496; H 0.235 1.597 1.999; H -1.123 0.498 2.266; C 1.127 0.883 -1.315; H 0.681 1.830 -1.637; H 2.110 1.128 -0.903; H 1.271 0.270 -2.207; C -3.121 -1.575 0.255; C -1.811 -2.273 -0.089; C -1.240 -2.962 1.145; C -2.035 -3.289 -1.200; O -0.889 -1.323 -0.572; H -2.967 -0.843 1.051; H -3.873 -2.290 0.593; H -3.510 -1.056 -0.623; H -1.078 -2.240 1.948; H -0.285 -3.433 0.902; H -1.918 -3.734 1.514; H -2.422 -2.791 -2.090; H -1.092 -3.772 -1.462; H -2.747 -4.058 -0.893"}}, {"species": "AlMe2", "name": "dimethylaluminium", "formula": "C2H6Al", "spin": "doublet", "⟨S²⟩_in_ωB97M-V": 0.751, "starts_relaxed": {"by the learned potential": 16, "by DFT, until clearly higher": 1}, "in_PBE0-D3(BJ)": {"bonds_to_the_centre": [{"ligand": "Me", "count": 2, "distances_Å": {"Al–C": 1.969}, "bond_order": 0.87, "relaxed_force_constant_N_per_m": 207, "ligand's_intrinsic_charge_e": -0.38}], "angles_degrees": {"C–Al–C": [118]}, "centre's_charge_e": {"intrinsic": 0.76, "Bader": 1.49}, "centre's_intrinsic_spin_population": 0.82, "dipole_moment_D": 0.43, "highest_filled_level_eV": -4.98, "orbital_gap_eV": 3.22, "zero_point_energy_kJ_per_mol": 182.5, "entropy_at_298_K_J_per_mol_K": 312, "strongest_harmonic_infrared_bands_[cm⁻¹,km/mol]": [[672, 60], [738, 74], [1185, 15], [3021, 20], [3096, 20]], "atoms_Å": "Al 0.000 0.000 0.000; C 1.318 0.238 1.444; H 0.907 0.658 2.362; H 1.767 -0.732 1.685; H 2.128 0.891 1.100; C 0.656 -0.666 -1.733; H 1.182 -1.616 -1.586; H -0.125 -0.820 -2.479; H 1.383 0.043 -2.143"}}, {"species": "OtBu", "name": "tert-butoxyl radical", "formula": "C4H9O", "smiles": "CC(C)(C)[O]", "spin": "doublet", "⟨S²⟩_in_ωB97M-V": 0.754}], "run_times": ["search over shapes, conformers and spins, with the learned potential OrbMol-v2, 3 runs (9 to 23 atoms): 17 to 127 s each on 4 vCPUs (AMD EPYC, Intel Xeon).", "PBE0-D3(BJ) relaxations and vibrations, in the DFT code (23 atoms): 132 s on 8 vCPUs (AMD EPYC).", "single points in four functionals, with PBE0's charges and bond orders, in the DFT code (23 atoms): 81 s on 8 vCPUs (AMD EPYC).", "PBE0-D3(BJ) relaxations and vibrations, in the DFT code, 2 runs (9 to 14 atoms): 30 to 50 s each on 4 vCPUs (AMD EPYC).", "single points in four functionals, with PBE0's charges and bond orders, in the DFT code, 2 runs (9 to 14 atoms): 47 to 85 s each on 4 vCPUs (AMD EPYC).", "CCSD(T) in a triple-zeta basis, and MP2 in a quadruple-zeta one, in the DFT code (23 atoms): 248 s on 32 vCPUs (AMD EPYC).", "CCSD(T) in a triple-zeta basis, and MP2 in a quadruple-zeta one, in the DFT code (9 atoms): 18 s on 8 vCPUs (AMD EPYC).", "CCSD(T) in a triple-zeta basis, and MP2 in a quadruple-zeta one, in the DFT code (14 atoms): 158 s on 16 vCPUs (AMD EPYC).", "PBE0-D3(BJ) single points of the two unrelaxed fragments, in the DFT code (14 atoms): 10 s on 4 vCPUs (AMD EPYC)."]}